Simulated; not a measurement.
{"formula": "Zn2GeSiP4", "space_group": "I-4", "property": "phonon spectrum", "method": {"name": "harmonic phonons by finite displacements in r²SCAN", "program": "The DFT code for the forces and phonopy 4.13 for the interpolation, with our own scripts for the force constants and sums", "known_error": "In our tests of r²SCAN on insulators without moments, the highest optical frequency at Γ, without any longitudinal shift, was typically 1.3% from the measured one (91 crystals) and the entropy at 298 K 1.2% (62), with nine in ten within about 6 and 4%, but one soft polar mode was 30% too low."}, "notes": ["The force constants are from frozen waves at 4 distinct wavevectors, on a superlattice that is at least 10 Å across.", "The LO–TO splitting is from Born charges and ε∞ found by perturbation theory with r²SCAN.", "The optical frequencies at Γ are without the shift of the longitudinal modes.", "The sums over the modes are given whether or not the crystal survives to each temperature, and leave out anharmonicity and thermal expansion.", "An instability between the calculated wavevectors could be missed, as could a weak one to a uniform strain.", "The Debye temperature is that of a Debye spectrum with the same mean frequency, and can lie far from the usual one, which rests on the sound waves.", "The dispersion's lines are in the reciprocal axes of the conventional cell, and run from Γ up to the wave that doubles the primitive cell. A point with * is interpolated, which is least sure for the lowest branches, and can make a real mode imaginary. At ζ = 0 the longitudinal modes have their shift for that direction.", "Wavevectors q are in the reciprocal axes of the conventional cell.", "The remaining notes are on the crystal's structure and ground state.", "The gap in r²SCAN is typically 20 to 30% too narrow, by our tests."], "structure": {"cell": {"a": 5.413, "c": 10.595}, "sites": [["Zn", "2a", 0, 0, 0], ["Zn", "2c", 0, 0.5, 0.25], ["Ge", "2b", 0, 0, 0.5], ["Si", "2d", 0, 0.5, 0.75], ["P", "8g", 0.2395, 0.2563, 0.6277]], "relaxed_in": "r²SCAN", "starting_structure": "a calculated one from the Open Quantum Materials Database"}, "values": {"has_imaginary_modes": false, "highest_frequency_cm-1": 488, "optical_frequencies_at_gamma_cm-1": [106, 106, 126, 140, 162, 162, 236, 236, 289, 323, 327, 327, 332, 345, 371, 371, 375, 392, 471, 471, 472], "highest_longitudinal_frequency_at_gamma_cm-1": 487, "frequencies_at_zone_boundary_cm-1": {"q = (1/2, 1/2, 0)": [83, 84, 89, 92, 97, 110, 142, 148, 192, 222, 257, 261, 319, 324, 329, 335, 362, 369, 374, 388, 390, 474, 476, 480], "q = (0, 0, 1)": [91, 91, 95, 95, 106, 114, 131, 131, 169, 220, 257, 257, 322, 322, 336, 339, 367, 369, 375, 375, 398, 479, 479, 485], "q = (1/2, 0, 1/2)": [93, 97, 107, 114, 117, 134, 152, 152, 172, 211, 239, 249, 308, 321, 331, 344, 346, 363, 375, 392, 393, 459, 484, 486]}, "dispersion_cm-1": {"(ζ, 0, 0)": {"ζ = 0": [0, 0, 0, 106, 106, 126, 140, 162, 162, 236, 239, 289, 323, 327, 330, 332, 345, 371, 375, 379, 392, 471, 472, 487], "ζ = 1/4*": [57, 63, 87, 108, 112, 126, 135, 158, 163, 232, 234, 276, 314, 326, 332, 338, 346, 360, 373, 390, 393, 464, 478, 487], "ζ = 1/2*": [90, 100, 103, 109, 128, 135, 146, 152, 168, 219, 233, 252, 306, 321, 331, 342, 348, 364, 375, 392, 393, 459, 483, 486], "ζ = 3/4*": [94, 100, 102, 108, 112, 124, 132, 139, 177, 222, 241, 252, 313, 320, 335, 340, 357, 367, 378, 386, 394, 470, 482, 485], "ζ = 1": [91, 91, 95, 95, 106, 114, 131, 131, 169, 220, 257, 257, 322, 322, 336, 339, 367, 369, 375, 375, 398, 479, 479, 485]}, "(ζ, ζ, 0)": {"ζ = 0": [0, 0, 0, 106, 106, 126, 140, 162, 162, 236, 239, 289, 323, 327, 330, 332, 345, 371, 375, 379, 392, 471, 472, 487], "ζ = 1/8*": [38, 44, 67, 105, 112, 125, 135, 156, 166, 233, 238, 283, 319, 325, 331, 336, 347, 364, 373, 386, 393, 469, 473, 488], "ζ = 1/4*": [68, 84, 98, 107, 120, 125, 132, 141, 170, 225, 244, 271, 315, 322, 333, 340, 348, 362, 374, 388, 393, 467, 476, 486], "ζ = 3/8*": [87, 89, 93, 99, 107, 117, 130, 152, 179, 224, 252, 264, 315, 323, 331, 339, 354, 367, 378, 385, 392, 470, 479, 480], "ζ = 1/2": [83, 84, 89, 92, 97, 110, 142, 148, 192, 222, 257, 261, 319, 324, 329, 335, 362, 369, 374, 388, 390, 474, 476, 480]}, "(0, 0, ζ)": {"ζ = 0": [0, 0, 0, 106, 106, 126, 140, 162, 162, 236, 236, 292, 323, 327, 327, 332, 358, 371, 371, 375, 393, 471, 471, 486], "ζ = 1/4*": [27, 27, 48, 106, 106, 124, 138, 156, 156, 240, 240, 284, 325, 326, 326, 333, 357, 372, 372, 377, 393, 472, 472, 486], "ζ = 1/2*": [54, 54, 91, 105, 105, 117, 137, 146, 146, 249, 249, 264, 324, 324, 329, 337, 357, 373, 373, 379, 394, 475, 475, 486], "ζ = 3/4*": [77, 77, 101, 101, 108, 114, 135, 135, 150, 237, 255, 255, 322, 322, 333, 339, 361, 375, 375, 376, 396, 478, 478, 485], "ζ = 1": [91, 91, 95, 95, 106, 114, 131, 131, 169, 220, 257, 257, 322, 322, 336, 339, 367, 369, 375, 375, 398, 479, 479, 485]}}, "density_of_states": {"bin_width_cm-1": 25, "percent_of_modes": [0, 0, 2, 9, 12, 9, 4, 2, 2, 7, 3, 0, 8, 11, 8, 11, 0, 0, 4, 8]}, "mean_frequency_cm-1": 267, "mean_frequency_by_element_cm-1": {"Zn": 156, "Ge": 199, "Si": 357, "P": 317}, "debye_temperature_of_the_mean_frequency_K": 512, "widest_gap_cm-1": 61, "branch_groups": [{"branches": 9, "range_cm-1": [0, 201], "kinetic_energy_percent": {"Zn": 51, "P": 22, "Ge": 21}}, {"branches": 3, "range_cm-1": [211, 292], "kinetic_energy_percent": {"P": 37, "Si": 25, "Zn": 24, "Ge": 13}}, {"branches": 9, "range_cm-1": [306, 398], "kinetic_energy_percent": {"P": 84}}, {"branches": 3, "range_cm-1": [459, 488], "kinetic_energy_percent": {"Si": 56, "P": 44}}], "zero_point_energy_meV_per_atom": 49.6, "vibrational_free_energy_meV_per_atom": {"50 K": 49, "100 K": 47, "200 K": 35, "298 K": 14, "600 K": -90, "1000 K": -285}, "vibrational_entropy_J_per_K_mol_atoms": {"50 K": 1.8, "100 K": 6.7, "200 K": 16.6, "298 K": 24.5, "600 K": 40.4, "1000 K": 52.9}, "isochoric_heat_capacity_J_per_K_mol_atoms": {"50 K": 4.2, "100 K": 10.3, "200 K": 18.1, "298 K": 21.3, "600 K": 23.9, "1000 K": 24.6}, "isochoric_specific_heat_at_298_K_J_per_g_K": 0.479, "mean_on_site_force_constant_N_per_m": {"Zn": 119, "Ge": 219, "Si": 244, "P": 204}, "rms_displacement_along_one_axis_at_298_K_Å": {"Zn": 0.092, "Ge": 0.077, "Si": 0.076, "P": 0.078}, "rms_displacement_along_one_axis_at_0_K_Å": {"Zn": 0.045, "Ge": 0.039, "Si": 0.047, "P": 0.047}, "rms_displacement_by_axis_at_298_K_Å": {"Zn": {"c": 0.094, "perpendicular to c": 0.092}, "Ge": {"c": 0.076, "perpendicular to c": 0.077}, "Si": {"c": 0.075, "perpendicular to c": 0.077}, "P": {"c": 0.079, "perpendicular to c": 0.078}}}, "ground_state": {"method": "r²SCAN", "program": "dft", "energy_above_hull_meV_per_atom": 0, "magnetic_order": "none"}, "notes_on_the_results": {"notes": ["The zone's boundary is listed only where a wave doubles the cell. The softest mode there has 51% of its kinetic energy on Zn, 25% on P and 25% on Ge, and moves the atoms mostly perpendicular to c. Zn moves furthest."]}, "run_times": {"this_property": ["r²SCAN single point, 15 runs (8 atoms, 128 k-points): 14 to 26 s each on 4 vCPUs (AMD EPYC), summing to 4.8 min.", "r²SCAN single point, 44 runs (16 atoms, 64 k-points): 9 to 15 s each on 16 vCPUs (AMD EPYC), summing to 8.9 min.", "r²SCAN DFPT permittivity and Born charges with their ground state (8 atoms, 5×5×5 k-mesh, further k-points of its own for the field's response): 12 s on 16 vCPUs (AMD EPYC).", "phonopy, phonon spectrum and thermal properties from given force constants (8 atoms): 3 s on 4 vCPUs (AMD EPYC).", "phonopy, phonon density of states from given force constants (8 atoms): 2 s on 4 vCPUs (AMD EPYC).", "phonopy, phonon dispersion from given force constants (8 atoms): 2 s on 4 vCPUs (AMD EPYC).", "Together these used 2.8 vCPU-hours."]}}